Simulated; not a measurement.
{"formula": "Ga2SnTe", "space_group": "I-42d", "property": "band gap under pressure", "method": {"name": "r²SCAN+rVV10, from cells of slightly less and more volume with the shape and atoms relaxed, at 0 K", "program": "dft", "known_error": "In our tests of r²SCAN on nine mostly stiff crystals without moments, the gap's dE/d ln V was on average 1.0 eV from the measured one and its dE/dP 7 meV per GPa, though a soft crystal's error per GPa can be many times that."}, "notes": ["The remaining notes are on the crystal's structure and ground state.", "The ground state's two gaps alone don't show whether spin–orbit coupling has inverted the bands.", "With spin–orbit coupling a gap in r²SCAN+rVV10 is usually too narrow, unless the bands are inverted, so it needn't be nearer the real one than the gap without."], "caution": "Some of these results are doubtful; see the notes after them.", "structure": {"cell": {"a": 6.16, "c": 12.425}, "sites": [["Ga", "8d", 0.2319, 0.25, 0.125], ["Sn", "4a", 0, 0, 0], ["Te", "4b", 0, 0, 0.5]], "relaxed_in": "r²SCAN+rVV10", "starting_structure": "a calculated one from the Alexandria database"}, "values": {"gap_slope_with_pressure_meV_per_GPa": 133, "gap_slope_with_log_volume_eV": -6.23, "least_direct_gap_slope_with_log_volume_eV": -6.23, "hydrostatic_bulk_modulus_GPa": 46.7}, "ground_state": {"method": "r²SCAN+rVV10", "program": "dft", "energy_above_hull_meV_per_atom": 41, "band_gap_eV": 0.38, "band_gap_with_spin_orbit_eV": 0.21, "magnetic_order": "none"}, "notes_on_the_results": {"notes": ["With 1% less and more volume (steps of 0.01 in ln V), and the shape and atoms relaxed, the pressure changes by +0.48 and −0.46 GPa, which is a bulk modulus of 46.7 GPa. Each 1% of volume changes a by 0.33% and c by 0.33%.", "The r²SCAN+rVV10 gap changes by +63 meV when squeezed and by −62 meV when stretched, so dE/d ln V is −6.23 eV and dE/dP is 133.3 meV per GPa.", "The gap stays direct, so the least direct gap has nearly the same slope.", "Spin–orbit coupling may invert the bands, and these values, which leave it out, could then be far off.", "The remaining notes are on the crystal's structure and ground state.", "In r²SCAN+rVV10, a gap as narrow as this crystal's is often half the real one, or less."]}, "run_times": {"this_property": ["r²SCAN+rVV10 relaxation in a fixed cell, 5 runs (8 atoms, 144 k-points): from 6 s (1 step) to 13 s (3 steps) on 16 vCPUs (AMD EPYC), summing to 42 s.", "r²SCAN+rVV10 single point with band energies, 3 runs (8 atoms, 5×5×5 k-mesh, bands at 31 k-points): 17 to 18 s each on 4 vCPUs (AMD EPYC), summing to 52 s.", "Together these used 15 vCPU-minutes."]}}